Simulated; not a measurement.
{"formula": "NpPS4", "space_group": "I4_1/acd", "property": "refractive index and optical absorption", "method": {"name": "r²SCAN by independent particles, moved to HSE06's gap, without excitons, local fields, phonons or spin–orbit coupling", "program": "dft", "known_error": "We have no test on magnets, and in our tests on 54 other crystals with direct gaps over 1.2 eV, it missed the refractive index measured below the gap by 3% on average."}, "notes": ["In a magnet one shift for all transitions is crude, and those within an ion's own shell, which colour many such crystals, are missing. Its magnetic order, with its orbitals, has less symmetry than the given structure, and so adds to any difference between polarisations. Domains, or warmth, would average that part out. With Np, spin–orbit coupling could lower the edge by anything from almost nothing to about 1.2 eV, and no value from this spectrum is corrected for that. If p, d or f levels of Np form a band edge, spin–orbit coupling mixes them, which can brighten a weak or forbidden transition, though not one that parity forbids. r²SCAN misplaces the f levels of Np, so the transitions from or to them are unreliable.", "Spin–orbit coupling, which is left out, splits a partly filled f shell, and may change the gap and this spectrum markedly.", "The onsets share the error of HSE06's gap. We have no test on such magnets, and in our tests on four magnetic dioxides of actinides HSE06 missed the measured gap by 0.3 eV on average.", "Coordinates of k are in the reciprocal axes of the conventional cell.", "The remaining notes are on the crystal's structure and ground state.", "A partly filled 5f shell has several states in r²SCAN, and a calculation can end in one that is up to 0.1 eV per atom above the lowest, with another gap and another ranking of the magnetic orders.", "The ground state's moments on neptunium are the spins alone, without the orbital moments that spin–orbit coupling brings. The real moments on neptunium, and their order, may be quite different, or they may vanish.", "r²SCAN puts the filled 5f levels of neptunium too high and the empty ones too low, so the real gap may be much wider than r²SCAN's.", "With spin–orbit coupling a gap in r²SCAN is usually too narrow, so it needn't be nearer the real one than the gap without.", "r²SCAN can choose the wrong magnetic order, or give one to a crystal that really has none."], "caution": "The crystal's structure or ground state is in some doubt; see the notes after the results.", "values": {"refractive_index_at_long_wavelengths": 2.32, "electronic_permittivity": 5.37, "refractive_index_at_589_nm": 2.42, "refractive_index_at_589_nm_by_polarisation": {"across c": 2.41, "along c": 2.46}, "birefringence_at_long_wavelengths": 0.047, "birefringence_at_589_nm": 0.056, "abbe_number": 14, "onset_of_direct_absorption_at_1_per_μm_eV": 2.98, "onset_above_band_gap_eV": 0.06, "onset_of_direct_absorption_at_10_per_μm_eV": 3.17, "direct_absorption_at_589_nm_per_μm": 0, "efficiency_of_an_ideal_solar_cell_0.5_μm_thick_by_direct_absorption_percent": 4.7}, "structure": {"origin_choice": 2, "cell": {"a": 10.973, "c": 19.308}, "sites": [["Np", "8a", 0, 0.25, 0.375], ["Np", "8b", 0, 0.25, 0.125], ["P", "16e", 0.0369, 0, 0.25], ["S", "32g", 0.0666, 0.0026, 0.8376], ["S", "32g", 0.0922, 0.6146, 0.9976]], "relaxed_in": "r²SCAN", "starting_structure": "a measured one from the Crystallography Open Database"}, "ground_state": {"method": "r²SCAN", "program": "dft", "energy_above_hull_meV_per_atom": 0, "magnetic_order": "antiferromagnetic"}, "notes_on_the_results": {"notes": ["Every transition is moved up by 1.24 eV, which makes the least direct gap 2.98 eV, as in HSE06. The band gap in HSE06 is 2.93 eV, and without phonons nothing is absorbed between the two.", "The transition across r²SCAN's least direct gap, at a point near k = (0.4, 0.4, 0), is weak: its Kane energy 2|p|²/m is 0.01 eV, as a mean over polarisations (0.01 across c and 0.02 along c). The first transition at that point whose mean Kane energy is 1 eV or more lies 2.38 eV higher.", "The polarisations' onsets lie close together: their spread, from where one reaches 1 per μm to where all do, is 0.03 eV.", "Up to 10 eV, the mean ε₂, smoothed by 0.1 eV, has peaks of 1.6 at 3.2 eV, 7.5 at 6.5 eV and 7.8 at 8.9 eV.", "Sunlight (AM1.5G) offers 2.3 mA/cm² above the band gap of 2.93 eV, of which a film 500 nm thick on a mirror, with no reflection at its front, absorbs 1.9 by direct transitions. With only the radiative loss of a perfect absorber with that gap, a film's efficiency would be 4.7%.", "The remaining notes are on the crystal's structure and ground state.", "In its magnetic order, a distortion shifts atoms by up to 0.04 Å, which is averaged out in the structure that is given.", "The ground state's band edges weren't searched for again with spin–orbit coupling, so its gap with that may be too wide."]}, "run_times": {"this_property": ["HSE06 single point with band energies, 2 runs (48 atoms, 9 k-points, spin-polarised): 66 min (bands at 6 k-points) and 74 min (bands at 7 k-points) on 32 vCPUs (AMD EPYC).", "PBEsol+U single point, 2 runs (48 atoms, 4 k-points, spin-polarised): 2.2 to 8.7 min each on 4 vCPUs (AMD EPYC).", "PBEsol+U search for the lowest filling of the orbitals (48 atoms, 4 k-points, spin-polarised, light settings): 7.7 min on 4 vCPUs (AMD EPYC).", "r²SCAN single point with independent-particle optics, 2 runs (48 atoms, 32 k-points, spin-polarised): 15 min (1 k-point for the optics, 178 empty bands) and 75 min (308 empty bands, k·p interpolation between the k-points) on 16 vCPUs (AMD EPYC).", "Together these used 100 vCPU-hours."]}}